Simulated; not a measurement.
{"formula": "Ti3MoN4", "space_group": "Pm-3m", "property": "vacancy", "of": {"defect": "N vacancy", "charge": 0}, "method": {"name": "r²SCAN supercell, relaxed in a fixed cell", "program": "dft", "known_error": "In 25 pure metals the vacancy's energy was 0.3 eV from the measured one on average and up to 1.1 eV off; no alloy or metallic compound was checked, and of magnetic compounds only two oxides, whose O vacancies were 0.3 and 0.9 eV too high."}, "notes": ["An element's sites are numbered in the order in which the structure lists them."], "structure": {"cell": {"a": 4.254}, "sites": [["Ti", "3c", 0, 0.5, 0.5], ["Mo", "1a", 0, 0, 0], ["N", "1b", 0.5, 0.5, 0.5], ["N", "3d", 0.5, 0, 0]], "relaxed_in": "r²SCAN", "starting_structure": "an ordered model of a disordered alloy, made by putting other elements into a structure from the Materials Project or the Crystallography Open Database and relaxing it with the learned potential PET-OMat"}, "values": {"formation_energy_with_its_atom_put_in_its_element_eV": null, "element_as": null, "change_of_net_moment_muB": null}, "ground_state": {"method": "r²SCAN", "program": "dft", "energy_above_hull_meV_per_atom": 95, "magnetic_order": "none"}, "notes_on_the_results": {"notes": ["Its energy isn't settled. The crystal itself has a lower form, into which the defect lets it relax. With the atom put back, the supercell of 72 atoms relaxes to 4 meV per atom under the crystal, or 0.25 eV in all. There Mo has moved furthest, by 0.18 Å, and to within 0.1 Å the space group is P-1. In a metal, so small a gain may come from the sampling of k-points. In a supercell of 72 atoms that repeats every 9.5 Å, the calculation gave 1.40 eV for the vacancy on N2, against N₂ molecules. The vacancy is set against the supercell relaxed without it, which lies 0.25 eV under the undistorted crystal. A lone vacancy's energy in this crystal may be very different, so nothing here counts as a value. A learned potential (PET-OMat) finds the crystal itself ready to distort, as DFT does, so DFT started from the undistorted crystal. Other minima weren't looked for, and one may be lower."]}, "run_times": {"this_property": ["The learned potential PET-OMat, relaxations of a supercell with a vacancy (71 atoms, 2 defect positions): 22 s on 16 vCPUs (AMD EPYC).", "r²SCAN relaxation in a fixed cell, 3 runs (3×3×3 k-mesh): from 39 s (71 atoms, 10 steps) to 1.8 min (71 atoms, 16 steps) on 16 vCPUs (AMD EPYC), summing to 3.5 min.", "r²SCAN single point, 7 runs: from 18 s (8 atoms, 1,944 k-points) to 3.3 min (72 atoms, 6×6×6 k-mesh) on 16 vCPUs (AMD EPYC), summing to 11 min.", "r²SCAN single point (8 atoms, 243 k-points): 14 s on 4 vCPUs (AMD EPYC).", "Together these used 4.0 vCPU-hours.", "Its runs, timed or not, include those on the perfect crystal, but not any shared ones behind its element's energy."]}}